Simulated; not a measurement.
{"formula": "La2ScInO", "space_group": "P4/mmm", "property": "optical response and colour of a metal", "method": {"name": "r²SCAN", "program": "dft", "known_error": "In our tests on 21 metals, its reflectance near 633 nm missed the measured one by 4 percentage points in the median, but by 19 to 28 in copper, TiN and AuAl₂, and in an earlier test by 38 in VN."}, "notes": ["The spectrum is that of independent particles, without local fields or spin–orbit coupling. The free electrons' damping isn't calculated, but taken as 0.1 eV. The transitions between bands are smeared by 0.1 eV, and their lifetimes, which would smooth peaks and dips, are left out.", "A reflectance is a flat surface's at normal incidence, and the colour is that of its mirror reflection in daylight. They and ε are means over polarisations. The film is free-standing and has that mean ε, and the sunlight is AM1.5G. The sphere is far smaller than the wavelength, and a value for a range is a mean over photon energy.", "These are the figures of the magnetic order that is given, and can change much with that order. The plasma energy and colour can be far off if the moments are false. r²SCAN misplaces the f levels of La, so the transitions from or to them are unreliable.", "The lowest plasmon is taken as the first energy at which ε₁ rises through zero with an ε₂ under 2, or under 5 if that zero is sharp. The strongest peak of energy loss can lie far higher. Over 8 eV ε₁ often grazes zero, so the plasmon can be many eV wide, and another zero could have counted. Its energy hasn't been tested against measurement."], "caution": "The crystal's structure or ground state is in some doubt; see the notes after the results.", "structure": {"cell": {"a": 5.211, "c": 4.382}, "sites": [["La", "2e", 0, 0.5, 0.5], ["Sc", "1a", 0, 0, 0], ["In", "1c", 0.5, 0.5, 0], ["O", "1b", 0, 0, 0.5]], "relaxed_in": "r²SCAN", "starting_structure": "a calculated one from the Alexandria database"}, "values": {"unscreened_plasma_energy_of_free_electrons_eV": 2.69, "polarisation_of_plasmon_and_onset": "none, as they are those of the mean ε", "lowest_plasmon_eV": 12.3, "interband_onset_eV": null, "reflectance_percent": {"450 nm": 53, "550 nm": 51, "633 nm": 52, "650 nm": 52}, "permittivity_at_633_nm": {"ε1": -0.85, "ε2": 17}, "interband_ε2": {"0.5 eV": 24, "0.75 eV": 39, "1 eV": 36, "1.25 eV": 32, "1.5 eV": 24, "2 eV": 17, "3 eV": 9.6, "5 eV": 5.1}, "plasmonic_quality_−ε1/ε2_at_633_nm": 0.05, "colour_CIELAB": {"L*": 77, "a*": 0, "b*": -1, "C*": 1}, "sunlight_absorbed_by_an_opaque_piece_percent": 44, "daylight_through_a_10_nm_film_percent": 28, "width_of_hyperbolic_range_eV": 0.0, "absorption_of_a_small_sphere_in_water_um2_per_um3": {"400 to 700 nm": 20, "700 to 1350 nm": 5.4}, "mean_interband_ε2_from_800_to_2500_nm": 33}, "ground_state": {"method": "r²SCAN", "program": "dft", "energy_above_hull_meV_per_atom": 63, "magnetic_order": "ferromagnetic", "kind_of_order_is_decided_in_this_method": false}, "notes_on_the_results": {"notes": ["The free electrons' plasma energy is 2.69 eV (2.6 across c and 2.8 along c). The mean ε₁ first rises through zero at 0.40 eV, but with an ε₂ of 31 that is too damped to count as a plasmon. The lowest zero that is sharp, or has little loss, is the plasmon at 12.30 eV.", "Up to 8 eV, the mean ε₂ of the transitions between bands has local peaks of 42 at 0.8 eV and 6.4 at 5.4 eV. It is already over 1 at 0.3 eV, the lowest energy that is looked at, so no onset is given. A clear window, in which it stays under 1 just above the plasmon, is looked for only where the plasmon lies under 5 eV.", "At 633 nm, by axis, ε is −1.3 + 17i across c and 0.10 + 17i along c.", "The absorption of a small sphere of it in water has no strong, clear peak between 0.5 and 5 eV, but rises to 68 μm² per μm³ by 5 eV. The sphere's plasmon needs ε₁ near −3.5 and a small ε₂.", "From 3.85 eV to 5.05 eV, ε₁ is negative for one polarisation and positive for another, and that is the widest of several such stretches. But to count as hyperbolic it has to be larger in size than ε₂ in both, and no such range is 0.05 eV wide. Within that stretch it comes nearest at 4.54 eV, where ε is −1.4 + 4.8i across c and 1.4 + 4.9i along c.", "The remaining notes are on the crystal's structure and ground state.", "The magnetic order is undecided, since a rougher run with opposed spins, which are slight within the atomic spheres, ended near or below parallel spins and wasn't followed up. DFT often gives a metal weak moments that the real one lacks, so this one's may not be real."]}, "run_times": {"this_property": ["r²SCAN single point with independent-particle optics (5 atoms, 768 k-points, 384-point k-mesh for the optics, 90 bands, k·p interpolation between the k-points, spin-polarised): 1.9 min on 4 vCPUs (AMD EPYC)."]}}